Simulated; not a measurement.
{"series": "β-Hydride elimination from X in Sn(NMe2)3X, in the gas", "what_changes": "the ligand X", "about": "These values are gathered from the members' own records, and the series may have further members that aren't given here. A pair of members is compared in the methods that have both. The methods disagree on it if two put it in opposite orders, each by more than any stated margin, and it's otherwise too close to tell if one is within that margin. Signs are counted likewise. A percentage is null where the mean size is within the margin. Agreement between methods doesn't show that they're right.", "quantities": [{"quantity": "the reaction's enthalpy at 298 K, in kJ/mol", "methods_and_checks": ["Single points, in Gaussian bases, on PBE0-D3(BJ) structures, with shared vibrational and spin–orbit terms. CCSD(T) is in a triple-zeta basis, with MP2's correction to quadruple zeta. A member may never have been made. The check that follows covers only the members that are marked as within it. On 16 measured enthalpies of reductive elimination (of H2, CH4, SiH4 or a halogen, mostly from groups 13 and 14), ωB97M-V is off by a mean of 11 kJ/mol (3.7%), and passes the marks that were set beforehand."], "members": [{"member": "Sn(iPr)(NMe2)3 (X = iPr, isopropyl)", "ωB97M-V": 101.8, "PBE0-D3(BJ)": 111.2, "r²SCAN-D4": 102.0, "ωB97M(2)": 104.2, "CCSD(T)": 103.6}, {"member": "Sn(tBu)(NMe2)3 (X = tBu, tert-butyl)", "ωB97M-V": 88.9, "PBE0-D3(BJ)": 95.9, "r²SCAN-D4": 86.5, "ωB97M(2)": 91.6, "CCSD(T)": 92.3}, {"member": "Sn(NMe2)4 (X = NMe2, dimethylamido)", "ωB97M-V": 96.0, "PBE0-D3(BJ)": 102.9, "r²SCAN-D4": 96.9, "ωB97M(2)": 98.5, "CCSD(T)": 97.2}], "agreement": {"margin": 4.0, "all methods": {"on_each_member's_sign": {"agree": 3, "disagree": 0}, "on_each_pair's_order": {"agree": 3, "disagree": 0}}, "PBE0-D3(BJ) against ωB97M-V": {"on_each_member's_sign": {"agree": 3, "disagree": 0}, "on_each_pair's_order": {"agree": 3, "disagree": 0}, "mean_difference": 7.77, "mean_absolute_difference_as_percent_of_the_mean_size": 8.1, "mean_absolute_difference_in_changes_between_members_as_percent_of_their_mean_size": 19.4}, "r²SCAN-D4 against ωB97M-V": {"on_each_member's_sign": {"agree": 3, "disagree": 0}, "on_each_pair's_order": {"agree": 3, "disagree": 0}, "mean_difference": -0.433, "mean_absolute_difference_as_percent_of_the_mean_size": 1.2, "mean_absolute_difference_in_changes_between_members_as_percent_of_their_mean_size": 25.6}, "ωB97M(2) against ωB97M-V": {"on_each_member's_sign": {"agree": 3, "disagree": 0}, "on_each_pair's_order": {"agree": 3, "disagree": 0}, "mean_difference": 2.53, "mean_absolute_difference_as_percent_of_the_mean_size": 2.7, "mean_absolute_difference_in_changes_between_members_as_percent_of_their_mean_size": 2.3}, "CCSD(T) against ωB97M-V": {"on_each_member's_sign": {"agree": 3, "disagree": 0}, "on_each_pair's_order": {"agree": 3, "disagree": 0}, "mean_difference": 2.13, "mean_absolute_difference_as_percent_of_the_mean_size": 2.2, "mean_absolute_difference_in_changes_between_members_as_percent_of_their_mean_size": 17.1}}}, {"quantity": "the saddle point's enthalpy over the separate reactants at 298 K, in kJ/mol", "methods_and_checks": ["Single points, in Gaussian bases, on PBE0-D3(BJ) structures, with shared vibrational and spin–orbit terms. CCSD(T) is in a triple-zeta basis, with MP2's correction to quadruple zeta. A member may never have been made. The check that follows covers only the members that are marked as within it. A check on 9 measured activation energies (of β-hydride elimination from alkyls of B, Al and Ga, and of the decay of SiH4, Si2H6 and GeH4) missed its marks, as only 5 gave a saddle in PBE0. With ωB97M-V added for such saddles, 9 of the same cases give one, and ωB97M-V is off by a mean of 10 kJ/mol (6.3%), and most on Si2H6, whose saddle lies under its products. Its changes between like molecules are 83% off, and too few are clear for a verdict."], "members": [{"member": "Sn(iPr)(NMe2)3 (X = iPr, isopropyl)", "ωB97M-V": 301.1, "PBE0-D3(BJ)": 291.1, "r²SCAN-D4": 274.3, "ωB97M(2)": 303.5, "CCSD(T)": 302.5}, {"member": "Sn(tBu)(NMe2)3 (X = tBu, tert-butyl)", "ωB97M-V": 306.7, "PBE0-D3(BJ)": 295.1, "r²SCAN-D4": 279.3, "ωB97M(2)": 308.8, "CCSD(T)": 307.8}, {"member": "Sn(NMe2)4 (X = NMe2, dimethylamido)", "ωB97M-V": 230.5, "PBE0-D3(BJ)": 222.5, "r²SCAN-D4": 204.6, "ωB97M(2)": 232.5, "CCSD(T)": 231.7}], "agreement": {"margin": 4.0, "all methods": {"on_each_member's_sign": {"agree": 3, "disagree": 0}, "on_each_pair's_order": {"agree": 2, "disagree": 0, "too_close_to_tell": 1}}, "PBE0-D3(BJ) against ωB97M-V": {"on_each_member's_sign": {"agree": 3, "disagree": 0}, "on_each_pair's_order": {"agree": 2, "disagree": 0, "too_close_to_tell": 1}, "mean_difference": -9.87, "mean_absolute_difference_as_percent_of_the_mean_size": 3.5, "mean_absolute_difference_in_changes_between_members_as_percent_of_their_mean_size": 4.7}, "r²SCAN-D4 against ωB97M-V": {"on_each_member's_sign": {"agree": 3, "disagree": 0}, "on_each_pair's_order": {"agree": 3, "disagree": 0}, "mean_difference": -26.7, "mean_absolute_difference_as_percent_of_the_mean_size": 9.6, "mean_absolute_difference_in_changes_between_members_as_percent_of_their_mean_size": 2.0}, "ωB97M(2) against ωB97M-V": {"on_each_member's_sign": {"agree": 3, "disagree": 0}, "on_each_pair's_order": {"agree": 3, "disagree": 0}, "mean_difference": 2.17, "mean_absolute_difference_as_percent_of_the_mean_size": 0.8, "mean_absolute_difference_in_changes_between_members_as_percent_of_their_mean_size": 0.5}, "CCSD(T) against ωB97M-V": {"on_each_member's_sign": {"agree": 3, "disagree": 0}, "on_each_pair's_order": {"agree": 3, "disagree": 0}, "mean_difference": 1.23, "mean_absolute_difference_as_percent_of_the_mean_size": 0.4, "mean_absolute_difference_in_changes_between_members_as_percent_of_their_mean_size": 0.4}}}]}